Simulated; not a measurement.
{"formula": "Tl2Bi2SnO6", "space_group": "P-3", "property": "spin–orbit splittings at the band edges", "method": {"name": "r²SCAN with spin–orbit coupling", "program": "dft", "known_error": "In our tests on 11 semiconductors with no atom heavier than tellurium, r²SCAN's split-off energies were typically 5% under the measured ones (in Carrier and Wei, arXiv:cond-mat/0403409), while its gaps are usually too narrow, and its spin splittings have had only one test against measurement (Sakano et al., arXiv:1205.3005)."}, "notes": ["The bands, and so the gap, were made self-consistent with spin–orbit coupling, with no atom moved.", "The crystal has an inversion, which with time reversal keeps every level twofold, so no band's spins are split.", "Coordinates of k are in the reciprocal axes of the conventional cell.", "The remaining notes are on the crystal's structure and ground state.", "The gap in r²SCAN+rVV10 is typically 20 to 30% too narrow, by our tests.", "With spin–orbit coupling a gap in r²SCAN+rVV10 is usually too narrow, so it needn't be nearer the real one than the gap without."], "values": {"r²SCAN_gap_without_the_coupling_eV": 1.84, "r²SCAN_gap_with_the_coupling_eV": 1.73, "valence_top_at": "Γ", "conduction_bottom_at": "near k = (0.33, 0.33, 0.02)", "valence_spin_splitting_meV": 0, "valence_spin_splitting_coefficient_α_eV_Å": 0, "conduction_spin_splitting_meV": 0, "conduction_spin_splitting_coefficient_α_eV_Å": 0}, "structure": {"cell": {"a": 5.812, "c": 7.132}, "sites": [["Tl", "2d", "1/3", "2/3", 0.3993], ["Bi", "2d", "1/3", "2/3", 0.924], ["Sn", "1a", 0, 0, 0], ["O", "6g", 0.0973, 0.3507, 0.1422]], "relaxed_in": "r²SCAN+rVV10", "starting_structure": "a calculated one, made by putting other elements into a structure from the Materials Project or the Crystallography Open Database and relaxing it with the learned potential PET-OMat"}, "ground_state": {"method": "r²SCAN+rVV10", "program": "dft", "energy_above_hull_meV_per_atom": 73, "magnetic_order": "none"}, "notes_on_the_results": {"notes": ["Without the coupling, neither edge is a threefold level that lies clear of the other bands, so no split-off energy is given."]}, "run_times": {"this_property": ["r²SCAN single point, 2 runs (11 atoms): 8 s (4×4×4 k-mesh) and 29 s (192 k-points) on 4 vCPUs (Intel Xeon).", "r²SCAN single point with band energies, 3 runs (11 atoms, 4×4×4 k-mesh): from 14 s (bands at 75 k-points) to 21 s (bands at 63 k-points) on 4 vCPUs, summing to 56 s.", "r²SCAN+SOC single point with band energies (11 atoms, 4×4×4 k-mesh, with a search for the band edges over many further k-points): 8 s on 16 vCPUs (AMD EPYC).", "Together these used 8.3 vCPU-minutes."]}}